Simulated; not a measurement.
{"material": "amorphous SiO₂/largely crystalline HfO₂ with an oxide layer of 50% Dy and 50% Ge", "family": "dipole layers between amorphous silica and largely crystalline hafnia", "design": {"dopant": "Ge", "codopant": "Dy", "share": 50}, "added_cations_1e14_per_cm2": {"Dy": 3.63, "Ge": 3.63}, "method": "Learned potentials made this structure. NEP89 quenched the two films, and PET-MAD relaxed them, and then, with every mass set to 25 u, melted the middle of the stack at 5000 K, held it at 3200 K for 4.5 ps, cooled it to 1400 K in 9 ps and then to 100 K, and relaxed it. r²SCAN in our DFT code at 500 eV (PAW, Γ point, dipole correction) then relaxed it for up to 12 steps, towards 0.12 eV/Å. Atoms tagged 0 stayed where the potentials put them, and those tagged 2 moved as one body. The undoped stacks' and crystalline oxides' values were calculated beforehand in our DFT code, with the same PAW files. A threshold shift is the vacuum step of a blank, which is the same stack with a layer of HfO₂, less this stack's. The learned potential is poor for open 4f shells, so it melted Y in place of Dy, and only the DFT relaxation tells the two apart. There Dy is trivalent, with its 4f electrons held in the core, so their levels are left out of the gap.", "check_against_measurements": "This method missed its check: for six elements, differences between mean shifts were 0.32 V off, where 0.25 was allowed and predicting no change gives 0.44. That supports a large change's direction, and not its size. The other quantities are unchecked. Measured with Dy alone, in other stacks: about −0.25 V from a 1 nm cap, of which an unknown share reached the interface (Van Elshocht et al., Journal of Vacuum Science and Technology B 27, 209, 2009). No measured shift was compared for Ge.", "limits": "There is no silicon channel, gate metal or fixed charge, and the layer was put at the interface by hand. The potentials have no explicit long-range electrostatics. PET-MAD's energies favour large dipoles more than r²SCAN's do, so it probably exaggerates differences between layers. The slab's free faces can set its gap. The melt's height is fixed by an assumed volume for each oxide, which the added thickness mostly repeats.", "note": "This is one small glass. Its step scatters from glass to glass by 0.6 to 1.2 V, depending on the layer, so only the mean of many is a prediction. A state's shares are as our DFT code divides it among the atoms, and another division would give other shares.", "caution": "Some of these results are doubtful; see the notes after them.", "zero_of_the_shifts": "The blank only adds HfO₂ to HfO₂, which should shift nothing, yet its vacuum step lies 0.26 ± 0.05 V from that of the stack with no layer, for an unknown cause. So the zero of these shifts is unsure by about that much, and those from the blank were mostly more negative than the measured ones. This layer's mean shift is negative from the blank and positive from the stack with no layer, so the calculation doesn't show which way it moves a threshold.", "threshold_shift_of_all_cells_V": {"mean": -0.188, "standard_error": 0.068, "cells": 127, "mean_from_the_stack_with_no_layer": 0.074}, "r2SCAN": {"vacuum_step_hafnia_less_silica_eV": -3.802, "slab_gap_eV": 0.74, "highest_filled_state_shares": {"O": 0.94, "Si": 0.06, "Hf": 0.0, "Ge": 0.0, "Dy": 0.0}, "lowest_empty_state_shares": {"O": 0.39, "Si": 0.0, "Hf": 0.6, "Ge": 0.0, "Dy": 0.0}, "threshold_shift_V": 1.803, "largest_force_left_eV_per_angstrom": 0.083, "dopants": {"Dy": {"effective_coordination_number": 4.79, "oxygen_bond_angstrom": 2.234, "share_of_its_oxygens_on_Si": 0.5, "share_of_its_oxygens_on_Hf": 0.35}, "Ge": {"effective_coordination_number": 3.89, "oxygen_bond_angstrom": 1.752, "share_of_its_oxygens_on_Si": 0.25, "share_of_its_oxygens_on_Hf": 0.44}}, "Si_O_Si_bridges": 41, "oxygens_on_one_Si": 13, "O_O_bonds": 0}, "HSE06_on_that_structure": {"vacuum_step_hafnia_less_silica_eV": -3.966, "slab_gap_eV": 1.767}, "structure_from_the_learned_potentials": {"cell_angstrom": [10.5, 10.5, 29.0], "elements": "O O O O Si O O Si O O O Si O O Si O O Si O O O O O O O O O O Si O Si O Si O O Si O Si O O O O Si O Si O O Si O O Si Si Si O O Si O O O O O Si Si O Si Si O Si Si Si O O O O O O O O O O O Hf Hf O Hf Hf O O O O O O O O O O O O O Hf O Hf O Hf O O O Hf O O O O Hf O O O O O Hf O Hf O Hf Hf Hf Hf Hf Hf Hf Hf O O O Hf Hf O O Hf O O O Hf O Hf Ge O O O O O O Dy O O Ge O Dy Ge O Dy Dy Ge O O O O", "tags": "1011110101001111001100110100100110001000100101010101011100000001010010011121111122212121112221212222221212111222111122121121111121221222222211121111111111111111111111", "positions_angstrom": [[1.124, 2.076, 9.711], [8.316, 8.392, 5.352], [1.962, 5.316, 13.899], [1.809, 0.877, 11.943], [0.978, 2.118, 11.315], [0.1, 6.606, 12.05], [6.318, 6.711, 5.174], [2.552, 3.956, 13.12], [1.421, 1.264, 5.428], [7.395, 2.854, 11.974], [6.534, 1.057, 5.853], [5.37, 5.598, 5.866], [3.821, 0.545, 10.206], [4.184, 5.072, 9.61], [9.044, 6.461, 11.511], [9.877, 2.057, 11.714], [9.181, 1.003, 5.494], [1.27, 0.757, 8.725], [6.745, 4.75, 13.975], [8.958, 10.464, 16.41], [0.269, 9.429, 5.628], [5.67, 9.144, 5.66], [8.075, 7.447, 12.26], [3.353, 7.464, 8.967], [2.613, 5.385, 7.469], [6.143, 5.054, 11.335], [7.86, 4.992, 8.03], [8.038, 2.604, 7.21], [4.551, 5.34, 11.147], [3.978, 0.631, 5.629], [2.709, 4.539, 6.084], [9.198, 6.214, 9.936], [4.597, 8.4, 11.677], [3.137, 3.019, 6.382], [5.168, 0.045, 7.926], [8.206, 8.943, 8.253], [1.442, 10.019, 9.771], [0.126, 0.5, 6.011], [1.202, 4.577, 5.492], [2.591, 0.856, 7.798], [3.852, 4.336, 12.254], [9.595, 8.329, 7.674], [6.825, 8.054, 5.935], [4.297, 6.825, 11.708], [2.78, 1.459, 6.297], [6.495, 0.683, 10.235], [8.992, 4.563, 5.69], [8.825, 3.195, 11.282], [10.44, 6.802, 5.7], [5.348, 8.961, 10.316], [10.389, 5.257, 6.173], [2.569, 10.314, 10.927], [3.793, 6.082, 8.309], [8.584, 7.626, 16.321], [9.212, 3.596, 9.789], [7.023, 4.39, 12.482], [3.939, 5.173, 5.197], [8.042, 10.459, 7.687], [7.034, 8.044, 7.564], [0.086, 0.824, 7.624], [4.993, 6.322, 7.266], [9.786, 8.22, 6.059], [7.77, 4.099, 6.68], [8.319, 8.92, 9.827], [9.235, 4.966, 8.899], [5.229, 10.494, 9.559], [6.305, 4.276, 6.022], [5.329, 0.082, 6.303], [9.65, 3.648, 15.255], [7.97, 1.132, 6.575], [10.423, 5.112, 7.807], [3.123, 9.101, 11.827], [5.173, 3.562, 20.009], [1.951, 7.041, 19.71], [5.755, 7.05, 23.772], [9.856, 6.976, 20.107], [1.927, 3.604, 19.757], [9.178, 2.348, 14.403], [4.5, 0.02, 20.111], [7.022, 10.332, 19.544], [8.518, 1.799, 22.01], [1.798, 8.796, 23.398], [4.384, 0.047, 22.299], [2.128, 1.683, 17.77], [9.632, 3.549, 22.299], [5.879, 5.458, 19.655], [5.796, 5.294, 21.816], [4.938, 1.126, 17.926], [1.515, 9.438, 17.507], [7.072, 7.433, 19.163], [8.197, 7.045, 23.824], [2.945, 0.047, 23.823], [3.269, 5.297, 22.011], [9.863, 0.238, 20.162], [0.504, 7.049, 23.77], [4.993, 5.587, 17.857], [5.755, 3.546, 23.774], [0.548, 8.795, 21.813], [2.946, 3.546, 23.826], [1.797, 5.296, 23.398], [8.197, 0.046, 23.822], [7.05, 8.796, 23.4], [0.606, 3.375, 15.941], [1.798, 1.794, 23.398], [0.362, 7.277, 17.587], [0.546, 5.297, 21.812], [7.487, 2.156, 18.673], [0.767, 8.624, 19.529], [4.728, 7.015, 20.234], [3.268, 1.798, 22.01], [8.52, 8.796, 22.009], [8.517, 5.298, 22.008], [8.832, 6.895, 18.236], [7.597, 5.094, 18.545], [2.726, 2.847, 14.286], [10.051, 1.861, 18.153], [8.196, 3.548, 23.826], [5.796, 1.789, 21.816], [3.158, 10.462, 18.179], [0.545, 1.788, 21.814], [1.884, 1.698, 15.716], [0.592, 7.457, 14.892], [7.048, 1.795, 23.4], [5.709, 8.763, 19.727], [10.406, 8.799, 16.362], [0.962, 5.322, 19.848], [0.949, 1.84, 19.669], [8.943, 3.554, 18.416], [4.383, 3.548, 22.302], [5.815, 1.65, 19.669], [2.946, 7.046, 23.824], [5.796, 8.794, 21.816], [5.763, 7.028, 15.826], [9.634, 0.048, 22.297], [7.049, 5.296, 23.4], [3.268, 8.797, 22.009], [0.505, 3.549, 23.768], [4.384, 7.049, 22.3], [5.756, 0.048, 23.772], [0.505, 0.047, 23.77], [1.9, 10.462, 19.783], [8.7, 0.332, 18.546], [10.324, 5.058, 18.124], [9.634, 7.047, 22.297], [5.212, 1.126, 16.138], [3.521, 0.521, 15.926], [5.664, 8.827, 12.853], [9.836, 3.548, 20.211], [5.527, 2.777, 15.824], [9.446, 8.952, 18.397], [8.663, 4.812, 12.026], [1.24, 5.683, 16.388], [4.5, 8.666, 17.989], [9.859, 5.089, 14.51], [4.512, 7.122, 17.049], [8.494, 3.899, 16.363], [6.371, 4.69, 16.058], [0.466, 6.229, 13.664], [0.544, 0.318, 15.049], [6.928, 8.563, 14.722], [7.404, 9.669, 11.492], [9.279, 0.632, 14.769], [6.244, 10.355, 15.66], [1.426, 3.503, 12.03], [8.471, 10.068, 13.681], [2.984, 6.72, 16.451]]}, "structure_after_r2SCAN": {"cell_angstrom": [10.5, 10.5, 29.0], "elements": "O O O O Si O O Si O O O Si O O Si O O Si O O O O O O O O O O Si O Si O Si O O Si O Si O O O O Si O Si O O Si O O Si Si Si O O Si O O O O O Si Si O Si Si O Si Si Si O O O O O O O O O O O Hf Hf O Hf Hf O O O O O O O O O O O O O Hf O Hf O Hf O O O Hf O O O O Hf O O O O O Hf O Hf O Hf Hf Hf Hf Hf Hf Hf Hf O O O Hf Hf O O Hf O O O Hf O Hf Ge O O O O O O Dy O O Ge O Dy Ge O Dy Dy Ge O O O O", "tags": "1011110101001111001100110100100110001000100101010101011100000001010010011121111122212121112221212222221212111222111122121121111121221222222211121111111111111111111111", "positions_angstrom": [[1.201, 2.055, 9.723], [8.316, 8.392, 5.352], [2.209, 5.159, 13.767], [1.814, 0.709, 11.942], [1.041, 1.987, 11.315], [0.202, 6.434, 11.917], [6.318, 6.711, 5.174], [2.76, 3.769, 13.012], [1.421, 1.264, 5.428], [7.471, 2.718, 11.867], [6.534, 1.057, 5.853], [5.37, 5.598, 5.866], [3.785, 0.46, 10.202], [4.264, 4.899, 9.466], [9.099, 6.336, 11.529], [9.929, 1.941, 11.64], [9.181, 1.003, 5.494], [1.27, 0.757, 8.725], [6.786, 4.603, 13.834], [9.15, 10.225, 16.229], [0.269, 9.429, 5.628], [5.67, 9.144, 5.66], [8.186, 7.263, 12.42], [3.436, 7.347, 9.158], [2.613, 5.385, 7.469], [6.26, 4.938, 11.177], [7.86, 4.992, 8.03], [8.038, 2.604, 7.21], [4.649, 5.182, 10.975], [3.978, 0.631, 5.629], [2.709, 4.539, 6.084], [9.13, 6.193, 9.947], [4.605, 8.21, 11.463], [3.137, 3.019, 6.382], [5.168, 0.045, 7.926], [8.206, 8.943, 8.253], [1.397, 9.976, 9.73], [0.126, 0.5, 6.011], [1.202, 4.577, 5.492], [2.591, 0.856, 7.798], [4.007, 4.107, 12.074], [9.595, 8.329, 7.674], [6.825, 8.054, 5.935], [4.404, 6.624, 11.655], [2.78, 1.459, 6.297], [6.423, 0.729, 10.226], [8.992, 4.563, 5.69], [8.904, 3.088, 11.199], [10.44, 6.802, 5.7], [5.405, 8.941, 10.218], [10.389, 5.257, 6.173], [2.554, 10.162, 10.875], [3.793, 6.082, 8.309], [8.846, 7.341, 16.114], [9.284, 3.564, 9.738], [7.074, 4.25, 12.344], [3.939, 5.173, 5.197], [8.042, 10.459, 7.687], [7.034, 8.044, 7.564], [0.086, 0.824, 7.624], [4.993, 6.322, 7.266], [9.786, 8.22, 6.059], [7.77, 4.099, 6.68], [8.315, 8.92, 9.837], [9.235, 4.966, 8.899], [5.197, 10.478, 9.53], [6.305, 4.276, 6.022], [5.329, 0.082, 6.303], [9.878, 3.406, 15.059], [7.97, 1.132, 6.575], [10.423, 5.112, 7.807], [3.137, 8.914, 11.705], [5.411, 3.29, 19.783], [2.197, 6.791, 19.504], [6.034, 6.787, 23.528], [10.109, 6.704, 19.884], [2.17, 3.359, 19.513], [9.364, 2.111, 14.24], [4.752, -0.247, 19.876], [7.268, 10.076, 19.338], [8.796, 1.535, 21.766], [2.076, 8.532, 23.154], [4.663, -0.217, 22.055], [2.383, 1.423, 17.558], [9.91, 3.285, 22.055], [6.12, 5.193, 19.414], [6.075, 5.03, 21.572], [5.2, 0.808, 17.664], [1.73, 9.187, 17.296], [7.305, 7.159, 18.92], [8.476, 6.781, 23.58], [3.224, -0.217, 23.579], [3.548, 5.034, 21.767], [10.132, -0.029, 19.93], [0.783, 6.785, 23.526], [5.222, 5.303, 17.642], [6.034, 3.283, 23.53], [0.826, 8.531, 21.569], [3.224, 3.283, 23.582], [2.076, 5.033, 23.154], [8.475, -0.218, 23.578], [7.328, 8.532, 23.156], [0.813, 3.104, 15.769], [2.077, 1.531, 23.154], [0.606, 7.046, 17.393], [0.825, 5.034, 21.568], [7.732, 1.899, 18.446], [1.008, 8.366, 19.268], [4.983, 6.759, 20.006], [3.547, 1.534, 21.766], [8.798, 8.532, 21.765], [8.796, 5.034, 21.764], [9.071, 6.624, 17.995], [7.841, 4.807, 18.363], [2.985, 2.674, 14.186], [10.299, 1.593, 17.927], [8.475, 3.284, 23.582], [6.074, 1.525, 21.572], [3.398, 10.177, 17.931], [0.824, 1.524, 21.57], [2.107, 1.443, 15.506], [0.817, 7.238, 14.714], [7.327, 1.531, 23.156], [5.961, 8.497, 19.473], [10.599, 8.553, 16.142], [1.207, 5.077, 19.601], [1.216, 1.575, 19.416], [9.198, 3.288, 18.183], [4.662, 3.284, 22.058], [6.05, 1.376, 19.397], [3.224, 6.782, 23.58], [6.075, 8.531, 21.572], [6.015, 6.711, 15.617], [9.913, -0.216, 22.053], [7.327, 5.033, 23.156], [3.547, 8.533, 21.765], [0.784, 3.285, 23.524], [4.662, 6.785, 22.055], [6.034, -0.216, 23.528], [0.783, -0.217, 23.526], [2.167, 10.203, 19.557], [8.936, 0.073, 18.326], [10.552, 4.816, 17.889], [9.913, 6.784, 22.053], [5.444, 0.758, 15.852], [3.716, 0.225, 15.7], [5.698, 8.635, 12.664], [10.096, 3.292, 19.976], [5.789, 2.41, 15.568], [9.659, 8.689, 18.194], [8.739, 4.675, 11.994], [1.446, 5.447, 16.143], [4.746, 8.382, 17.757], [10.126, 4.857, 14.35], [4.758, 6.843, 16.806], [8.712, 3.671, 16.157], [6.559, 4.346, 15.891], [0.699, 6.021, 13.474], [0.726, 0.081, 14.872], [7.104, 8.147, 14.317], [7.342, 9.748, 11.419], [9.457, 0.392, 14.584], [6.429, 9.958, 15.384], [1.497, 3.339, 12.079], [8.626, 9.87, 13.496], [3.21, 6.44, 16.276]]}, "notes_on_the_results": {"known_limit": "Where our DFT code holds a lanthanide's 4f shell in the core, it uses pslibrary's PAW files with an added f projector. That projector was set by agreement with VASP, so a repeat in VASP isn't wholly independent. "}, "run_times": ["melt and quench of 2 cells with the learned potential PET-MAD, 64 runs (166 atoms): 1,964 to 5,375 s each on 4 vCPUs (AMD EPYC, Intel Xeon).", "r²SCAN relaxation in our DFT code, 128 runs (166 atoms): 105 to 1,311 s each on 16 vCPUs (AMD EPYC, Intel Xeon).", "HSE06 single point in our DFT code, 4 runs (166 atoms): 472 to 553 s each on 16 vCPUs (AMD EPYC)."]}